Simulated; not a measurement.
{"formula": "NiAu2(CN)8·8H2O", "space_group": "P-1", "property": "band gap", "method": {"name": "HSE06, without phonons or spin–orbit coupling, but for the values that name the coupling", "program": "dft", "known_error": "In our tests on 44 magnetic insulators of 3d metals, HSE06 missed the measured gap, mostly an edge of absorption, by 0.7 eV on average, and was usually too wide."}, "notes": ["Excitations within a partly filled d shell can absorb light far below this gap.", "That is with the moments along c, and is only an estimate, since a magnet's band edges may be other states in the two methods.", "Coordinates of k are in the reciprocal axes of the conventional cell.", "The remaining notes are on the crystal's structure and ground state.", "r²SCAN+rVV10 can choose the wrong magnetic order, or give one to a crystal that really has none."], "caution": "The crystal's structure or ground state is in some doubt; see the notes after the results.", "structure": {"cell": {"a": 6.369, "b": 8.307, "c": 10.041, "alpha": 93.4, "beta": 105.9, "gamma": 99.17}, "sites": [["Ni", "1a", 0, 0, 0], ["Au", "1f", 0.5, 0, 0.5], ["Au", "1g", 0, 0.5, 0.5], ["C", "2i", 0.0104, 0.4245, 0.6856], ["C", "2i", 0.0995, 0.7302, 0.5902], ["C", "2i", 0.3162, 0.0037, 0.3047], ["C", "2i", 0.4517, 0.224, 0.5504], ["O", "2i", 0.0144, 0.2491, 0.0331], ["O", "2i", 0.2611, 0.0282, 0.9162], ["O", "2i", 0.3971, 0.445, 0.1645], ["O", "2i", 0.4156, 0.703, 0.0024], ["N", "2i", 0.0218, 0.3827, 0.7944], ["N", "2i", 0.1555, 0.8637, 0.6429], ["N", "2i", 0.2115, 0.0056, 0.1915], ["N", "2i", 0.4265, 0.3544, 0.5809], ["H", "2i", 0.0173, 0.2975, 0.9458], ["H", "2i", 0.1475, 0.3135, 0.1025], ["H", "2i", 0.2271, -0.0043, 0.8168], ["H", "2i", 0.2681, 0.7322, 0.9741], ["H", "2i", 0.3803, 0.126, 0.9416], ["H", "2i", 0.4042, 0.6173, 0.0649], ["H", "2i", 0.4716, 0.4919, 0.2602], ["H", "2i", 0.4981, 0.3896, 0.1272]], "relaxed_in": "r²SCAN+rVV10", "starting_structure": "a measured one from the Crystallography Open Database"}, "values": {"band_gap_eV": 4.9, "gap_type": "direct", "valence_top_at": "zone-boundary point k = (0.5, 0, −0.5)", "conduction_bottom_at": "zone-boundary point k = (0.5, 0, −0.5)", "least_direct_gap_eV": 4.9, "band_gap_with_spin_orbit_eV": 4.9}, "ground_state": {"method": "r²SCAN+rVV10", "program": "dft", "energy_above_hull_meV_per_atom": 294, "band_gap_eV": 2.83, "band_gap_with_spin_orbit_eV": 2.84, "magnetic_order": "ferromagnetic", "kind_of_order_is_decided_in_this_method": false}, "notes_on_the_results": {"notes": ["Both edges belong to the minority spin.", "The valence bands are as high at the zone-boundary point k = (0.5, −0.5, 0), to within 0.01 eV.", "Spin–orbit coupling doesn't change the gap in r²SCAN+rVV10 on this structure, and so is taken not to change HSE06's.", "The remaining notes are on the crystal's structure and ground state.", "Its volume ends 6% smaller than in the measured structure from which it began. The calculation leaves out thermal and zero-point expansion.", "The magnetic order is undecided, since the lowest states are too close to rank with confidence.", "The gap depends on the order: in r²SCAN+rVV10 and on the same k-points, another state, with opposed spins and no net moment, has a gap that is 0.05 eV wider."]}, "run_times": {"this_property": ["HSE06 single point with band energies (43 atoms, 18 k-points, bands at 6 k-points, spin-polarised): 73 s on 32 vCPUs (AMD EPYC)."]}}